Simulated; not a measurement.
{"formula": "AgCrF4", "space_group": "P2_1/c", "property": "band gap and magnetic moments under pressure", "method": {"name": "r²SCAN+U (U = 1 eV on Cr), from cells of slightly less and more volume with the shape and atoms relaxed, at 0 K", "program": "dft", "known_error": "In our tests of r²SCAN on nine mostly stiff crystals without moments, the gap's dE/d ln V was on average 1.0 eV from the measured one and its dE/dP 7 meV per GPa, though a soft crystal's error per GPa can be many times that, and those tests say nothing of a magnet's slopes."}, "notes": ["The remaining notes are on the crystal's structure and ground state.", "In our tests on five chlorides and bromides, the gap in r²SCAN with a U was up to 1.5 eV too narrow. We have tested no fluoride, whose gap may be several eV too narrow.", "r²SCAN+U can choose the wrong magnetic order, or give one to a crystal that really has none."], "caution": "The crystal's structure or ground state is in some doubt; see the notes after the results.", "values": {"gap_slope_with_pressure_meV_per_GPa": 19.8, "gap_slope_with_log_volume_eV": -1.06, "least_direct_gap_slope_with_log_volume_eV": -1.15, "log_moment_slope_with_log_volume": 0.02, "hydrostatic_bulk_modulus_GPa": 53.5}, "structure": {"cell": {"a": 5.975, "b": 4.957, "c": 5.253, "beta": 97.3}, "sites": [["Ag", "2a", 0, 0, 0], ["Cr", "2d", 0.5, 0, 0.5], ["F", "4e", 0.2014, 0.1201, 0.4154], ["F", "4e", 0.4104, 0.8167, 0.7958]], "relaxed_in": "r²SCAN+U (U = 1 eV on Cr)", "starting_structure": "a calculated one, made by putting other elements into a structure from the Materials Project or the Crystallography Open Database and relaxing it with the learned potential PET-OMat"}, "ground_state": {"method": "r²SCAN+U", "program": "dft", "energy_above_hull_meV_per_atom": 13, "band_gap_eV": 1.89, "magnetic_order": "ferromagnetic", "kind_of_order_is_decided_in_this_method": false}, "notes_on_the_results": {"notes": ["With 2% less and more volume (steps of 0.02 in ln V), and the shape and atoms relaxed, in the same magnetic order, the pressure changes by +1.16 and −0.98 GPa, which is a bulk modulus of 53.5 GPa. Each 1% of volume changes a by 0.46%, b by 0.16% and c by 0.50%, and the angles too.", "The r²SCAN+U gap changes by +21 meV when squeezed and by −22 meV when stretched, so dE/d ln V is −1.06 eV and dE/dP is 19.8 meV per GPa.", "The least direct gap changes by +23 meV when squeezed and by −23 meV when stretched, so its dE/d ln V is −1.15 eV and its dE/dP is 21.6 meV per GPa.", "The integral of the spin density's size, which is 0.52 μB per atom, changes by −0.04% when squeezed and by +0.04% when stretched, so d ln m/d ln V is 0.02. The net moment doesn't change.", "The remaining notes are on the crystal's structure and ground state.", "The crystal's relaxation moved far from the starting structure.", "The magnetic order is undecided, since the lowest states are too close to rank with confidence.", "The gap depends on the order: in r²SCAN+U and on the same k-points, another state, with opposed spins and no net moment, has a gap that is 0.44 eV wider."]}, "run_times": {"this_property": ["r²SCAN+U relaxation in a fixed cell, 9 runs (12 atoms, 250 k-points, spin-polarised): from 15 s (1 step) to 30 s (4 steps) on 16 vCPUs (AMD EPYC), summing to 3.4 min.", "r²SCAN+U single point with band energies, 3 runs (12 atoms, 250 k-points, bands at 74 k-points, spin-polarised): 13 to 15 s each on 16 vCPUs (AMD EPYC), summing to 42 s.", "Together these used 65 vCPU-minutes."]}}